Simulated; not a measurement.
{"formula": "BaRh", "space_group": "Pnma", "property": "orbital make-up of the electronic states", "method": {"name": "r²SCAN, with Löwdin's projections of the states", "program": "our DFT code", "known_error": "In our tests on 61 crystals, our DFT code and VASP agreed within 0.05 eV on a centre and 1 point on a share nine times in ten, but another choice of orbitals often changes a share by 10 to 60% of itself, and typically moves a centre by 0.1 eV, or by 0.3 for an early metal's d and 0.7 for a metal's p."}, "notes": ["Our DFT code projects the states on free atoms' orbitals, made orthogonal by Löwdin's method, and our own script averages over energy, so counts and shares are approximate.", "A shell's centre is the mean energy of the middle 80% of its filled states, over all its element's atoms, and its marks are the means around their 10% and 90% points. Its count includes its share of the bonds, so a formally empty shell has one too.", "Energies are from the Fermi level, and states are counted down to −12 eV, or −17 for Ba 5p. A shell may have gaps between its marks, so its centre is a mean and needn't be a level. Weight in a distant band can pull a mark far out, and the centre too.", "Densities of states are of both spins, and are converged to about 5%, except beside narrow peaks and in dips. Those at the Fermi level are averaged over about 0.1 eV, so beside a steep edge they take in its tail.", "The rest of the states lies in shells that aren't named, such as most elements' outer s, or in no orbital, as between the atoms. Most metals' empty p shells aren't projected on, so their neighbours' counts and shares take in part of that weight.", "The empty d shell of Ba is projected on for the shares, and not for the counts.", "The d shell of Ba is wide enough to take in part of the neighbours' states, so its weight at the Fermi level can be too high.", "These states are calculated without spin–orbit coupling, which would split Ba 5p."], "structure": {"cell": {"a": 8.886, "b": 4.67, "c": 5.803}, "sites": [["Ba", "4c", 0.177, 0.25, 0.0691], ["Rh", "4c", 0.0186, 0.25, 0.555]], "relaxed_in": "r²SCAN", "starting_structure": "a calculated one from the Alexandria database"}, "values": {"filled_shells": {"Ba 5p": {"electrons_per_atom": 6.0, "centre_eV": -13.91, "lower_mark_eV": -14.3, "upper_mark_eV": -13.6}, "Rh 4d": {"electrons_per_atom": 8.6, "centre_eV": -2.19, "lower_mark_eV": -3.8, "upper_mark_eV": -1.0}}, "states_at_the_fermi_level_per_eV_per_atom": 0.45, "mean_states_per_eV_per_atom_in_ranges_from_the_fermi_level": {"−1.5 to 0 eV": 0.99, "−0.3 to 0 eV": 0.32, "0 to 0.3 eV": 0.91, "0 to 1.5 eV": 0.84}, "shares_at_the_fermi_level_percent": {"Rh 4d": 70, "Ba 5d": 16, "the rest": 13}, "states_at_the_fermi_level_per_eV_per_atom_of_its_element": {"Ba 5d": 0.15, "Rh 4d": 0.63}}, "ground_state": {"method": "r²SCAN", "program": "our DFT code", "energy_above_hull_meV_per_atom": 0, "magnetic_order": "none"}, "notes_on_the_results": {"notes": ["Within 1.5 eV of the Fermi level the density of states, per eV and atom and averaged over about 0.1 eV, is highest (2.01) at −1.30 eV. It stays above half of that from −2.93 to −0.98 eV, which reaches beyond those 1.5 eV. Within 1.5 eV of the Fermi level it is lowest (0.29) at −0.10 eV."]}, "run_times": {"this_property": ["Our DFT code, r²SCAN single point with density of states, 2 runs (8 atoms, 192 k-points, 1,344-point k-mesh for the density of states): 50 to 57 s each on 16 vCPUs (Intel Xeon).", "Of these, the runs added for the analysis of the shells (methods run: r²SCAN) used 15 vCPU-minutes.", "Of these, the runs added for the analysis of the Fermi level (methods run: r²SCAN) used 13 vCPU-minutes.", "A calculation may also rest on runs that weren't added for it."]}}